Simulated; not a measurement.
{"formula": "InS", "space_group": "R3m", "property": "infrared spectrum", "method": {"name": "r²SCAN+rVV10, from the harmonic vibrations at Γ and the Born charges, with the response to a field in r²SCAN", "program": "dft", "known_error": "In our tests of r²SCAN on 200 measured infrared and Raman lines of 41 crystals, half of the frequencies were within 1.6% and nine in ten within 7%, soft ones worst, but no intensity was compared with a measurement."}, "notes": ["By symmetry, the optical modes are 3A1 + 3E, seen in both Raman and infrared spectra.", "Only a few kinds of bond are examined in naming a mode's motion, so it may also stretch others.", "The lines are at their harmonic, transverse frequencies. Stability away from Γ wasn't calculated. Intensities are areas, averaged over directions and for a mole of the formula as it's written. A relative one has the largest as 100. Brackets give the direction of the field that is absorbed. Only the main shares of the kinetic energy are given.", "The remaining notes are on the crystal's structure and ground state.", "The gap in r²SCAN+rVV10 is typically 20 to 30% too narrow, by our tests."], "values": {"infrared_active_lines": 6, "strongest_line_cm-1": 256, "its_intensity_km_per_mol": 414, "total_intensity_km_per_mol": 521, "highest_polar_longitudinal_frequency_cm-1": 316, "lines": [{"frequency_cm-1": 48, "symmetry": "E (⊥ c)", "relative_intensity": 0, "raman_active": true, "kinetic_energy": "In 82%, S 18%"}, {"frequency_cm-1": 144, "symmetry": "A1 (∥ c)", "relative_intensity": 0, "raman_active": true, "kinetic_energy": "In 70%, S 30%"}, {"frequency_cm-1": 256, "symmetry": "E (⊥ c)", "relative_intensity": 100, "raman_active": true, "kinetic_energy": "S 78%, In 22%", "motion": "stretches In–S"}, {"frequency_cm-1": 258, "symmetry": "E (⊥ c)", "relative_intensity": 11, "raman_active": true, "kinetic_energy": "S 82%, In 18%", "motion": "stretches In–S"}, {"frequency_cm-1": 265, "symmetry": "A1 (∥ c)", "relative_intensity": 15, "raman_active": true, "kinetic_energy": "S 78%, In 22%"}, {"frequency_cm-1": 296, "symmetry": "A1 (∥ c)", "relative_intensity": 0, "raman_active": true, "kinetic_energy": "S 70%, In 30%"}]}, "structure": {"cell": {"a": 3.869, "c": 24.354}, "sites": [["In", "3a", 0, 0, 0], ["In", "3a", 0, 0, 0.1146], ["S", "3a", 0, 0, 0.2853], ["S", "3a", 0, 0, 0.4959]], "relaxed_in": "r²SCAN+rVV10", "starting_structure": "a calculated one from the Open Quantum Materials Database"}, "ground_state": {"method": "r²SCAN+rVV10", "program": "dft", "energy_above_hull_meV_per_atom": 14, "magnetic_order": "none"}, "notes_on_the_results": {"notes": ["The Born charges, as means over directions and each element's atoms, are 2.04 for In and −2.04 for S. A line's dipole needn't follow from the mean Born charges, since their principal values run from 1.22 to 2.45 for In and from −2.45 to −1.23 for S.", "The remaining notes are on the crystal's structure and ground state.", "The crystal lies 14 meV per atom above another structure of this formula, a measured one (COD 1540925) in space group Pnnm."]}, "run_times": {"this_property": ["r²SCAN+rVV10 finite-difference Γ-point phonons with their ground state (4 atoms, 256 k-points): 27 s on 16 vCPUs (Intel Xeon).", "r²SCAN DFPT permittivity and Born charges with their ground state (4 atoms, 256 k-points, 1,372-point k-mesh for the density and further k-points of its own for the field's response): 77 s on 4 vCPUs (AMD EPYC).", "Together these used 12 vCPU-minutes."]}}